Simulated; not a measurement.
{"formula": "NaLi2Sb3S6", "space_group": "C2/m", "property": "Mössbauer parameters", "of": {"nucleus": "121Sb"}, "method": {"name": "r²SCAN", "program": "dft", "known_error": "In our tests its isomer shifts missed 16 measured ones by 0.5 mm/s on average, and its quadrupole couplings missed 83 measured ones of various elements, three of them Sb's, by 10% in the median."}, "notes": ["The parameters are for atoms at rest. Velocities are for the γ ray of 37.13 keV. The coupling is eQVzz, for the ground level's tabulated quadrupole moment Q of −543 mb (Stone, IAEA, INDC(NDS)-0833, 2021). A site's number counts its element's sites in the structure's order.", "The isomer shift is against InSb, from the density at the nucleus by a straight line that is fitted to the measured shifts of 16 sites. In our tests that line put InSb itself at +0.47 mm/s, and not at zero. How well it ranks similar crystals hasn't been tested.", "Spin–orbit coupling is left out, which can move the gradients at and beside Sb. In our tests it moved some heavy elements' by next to nothing, and Bi's in Bi₂Se₃ by over half."], "caution": "The crystal's structure or ground state is in some doubt; see the notes after the results.", "structure": {"cell": {"a": 17.074, "b": 3.912, "c": 7.943, "beta": 101.86}, "sites": [["Na", "2a", 0, 0, 0], ["Li", "4i", 0.3372, 0, 0.6893], ["Sb", "2c", 0, 0, 0.5], ["Sb", "4i", 0.3288, 0, 0.1718], ["S", "4i", 0.1695, 0, 0.599], ["S", "4i", 0.1783, 0, 0.1065], ["S", "4i", 0.4873, 0, 0.7334]], "relaxed_in": "r²SCAN", "starting_structure": "a calculated one from the Alexandria database"}, "values": {"sites": {"Sb1": {"isomer_shift_mm_per_s": -9.14, "quadrupole_coupling_mm_per_s": -3.94, "Vzz_1e21_V_per_m2": 8.99, "asymmetry": 0.18, "Vzz_axis": "towards a neighbouring S"}, "Sb2": {"isomer_shift_mm_per_s": -7.96, "quadrupole_coupling_mm_per_s": 5.15, "Vzz_1e21_V_per_m2": -11.7, "asymmetry": 0.05, "Vzz_axis": "at 16° to its shortest bond (to S)"}}, "mean_isomer_shift_mm_per_s": -8.35}, "ground_state": {"method": "r²SCAN", "program": "dft", "energy_above_hull_meV_per_atom": 60, "magnetic_order": "none"}, "notes_on_the_results": {"notes": ["By Löwdin's projections, Sb1's valence shell holds 1.95 s and 2.23 p electrons, of which the p orbital along the axis of Vzz holds 0.71 electrons, and the two across it 0.76 each on average; Sb2's valence shell holds 1.91 s and 2.29 p electrons, of which the p orbital along the axis of Vzz holds 0.80 electrons, and the two across it 0.74 each on average. These counts move charge from anions to cations, so they compare only between sites with like neighbours, and to about 0.03 electron. In our tests an imbalance of under 0.2 electron followed the gradient poorly. In a few test crystals an s electron was worth about −19 mm/s of shift, and a p electron +1.", "The remaining notes are on the crystal's structure and ground state.", "Without spin–orbit coupling, a narrow gap in r²SCAN of a compound of Sb, Te, Hg or Tl can be too wide as well as too narrow."]}, "run_times": {"this_property": ["r²SCAN single point with electric field gradients (12 atoms, 160 k-points): 26 s on 4 vCPUs (Intel Xeon).", "r²SCAN single point (12 atoms, 160 k-points): 30 s on 4 vCPUs (Intel Xeon).", "Together these used 3.7 vCPU-minutes."]}}